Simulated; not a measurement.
{"formula": "Rh2TiSb", "space_group": "I4/mmm", "property": "magnetic ground state among collinear orders", "method": {"name": "r²SCAN", "program": "dft", "known_error": "On metals with no moment on V to Ni or in an f shell in our tests, it told rightly whether a magnet has a net moment or is an antiferromagnet in 4 of 7, gave moments to 7 of 18 that have no magnetic order, and made weak magnets' moments several times too large. Its competing phases and elements may have used any of our builds. Put on one zero, their energies agreed within 0.13 meV per atom in nine of ten, but about one magnetic run in fifty ended in another state."}, "notes": ["The moments are spins alone, and a site's is that within a sphere whose radius is about 0.4 of its atom's shortest bond.", "The values with spin–orbit coupling rest on a further run, with no atom moved and the spins started along c. All the others leave it out."], "caution": "Some of these results are doubtful; see the notes after them.", "values": {"magnetic_order": "antiferromagnetic", "kind_of_order_is_decided_in_this_method": false, "net_moment_μB_per_formula_unit": 0.0, "site_moments_μB": {"Ti": [0.23, -0.23]}, "with_spin_orbit": {"sizes_of_spin_moments_μB": {"Ti": 0.21}}, "without_it_on_the_same_k_points": {"sizes_of_spin_moments_μB": {"Ti": 0.21}}, "list_of_orders": [{"order": "the ground state's order (spins opposed in half of the Ti–Ti pairs at 4.04 Å)", "energy_meV_per_magnetic_atom": -2.8}, {"order": "no moments", "energy_meV_per_magnetic_atom": 0}]}, "structure": {"cell": {"a": 4.04, "c": 7.632}, "sites": [["Rh", "4d", 0, 0.5, 0.25], ["Ti", "2a", 0, 0, 0], ["Sb", "2b", 0, 0, 0.5]], "relaxed_in": "r²SCAN", "starting_structure": "a calculated one from the Alexandria database"}, "ground_state": {"method": "r²SCAN", "program": "dft", "energy_above_hull_meV_per_atom": 122}, "notes_on_the_results": {"notes": ["By their coarse meshes of k-points, the list's energies can be several meV off.", "The magnetic order is undecided, since the lowest states are too close to rank with confidence. The values are for one of them. Spins are opposed in half of the Ti–Ti pairs at 4.04 Å and in half at 4.77 Å. The spins form alternating (101) layers, 3.6 Å apart. Only some starts reach its moments, and DFT often gives such a metal moments that the real one lacks, so this one's may not be real.", "This is the lowest state found from six collinear starts. The list's distances and energies, per Ti, are from rougher runs with fewer k-points, on the structure relaxed from parallel spins. With the two compared states relaxed and with the full k-points, this state lies 3.8 meV per Ti below the state without moments."]}}